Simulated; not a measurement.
{"formula": "CeMnSi2", "space_group": "Cmcm", "property": "surface energy and work function", "of": {"face": "(0 1 0)", "termination": "Si, with Ce at 1.15 Å beneath it as cut"}, "method": {"name": "r²SCAN on a slab", "program": "dft", "known_error": "In our r²SCAN tests on four faces of Fe and Ni, work functions were 0.25 to 1.0 eV too low, and Fe's mean surface energy matched measurement; other magnets' are untested."}, "notes": ["The slab was started in the crystal's magnetic order, and no other was tried at the face.", "Its f electrons can settle in other orbitals than the crystal's, which isn't checked directly. In our tests that moved a metal's surface energy by about 0.1 J/m², and made an oxide's far too high.", "The surface stress is rough: in our test on one face of a metal, it went from 0.8 to 1.9 N/m with the mesh and the thickness.", "The moments are sizes, for each element's outermost atoms, however deep those lie. Each is within a sphere whose radius is about 0.4 of its atom's shortest bond, so a change in that bond at the face changes the value by that alone.", "The cut breaks 23.5 Ce–Si (3.11 Å) and 11.8 Si–Si (2.36 Å) bonds per nm², for the two new faces together.", "The slab is bare and stoichiometric. A learned potential (PET-OMat) chose its cut and starting positions, from which r²SCAN relaxed it. A reconstruction may have been missed, and no other thickness was tried.", "The remaining notes are on the crystal's structure and ground state.", "r²SCAN leaves the 4f electron of trivalent Ce at the Fermi level, which can make an insulator a metal. A partly filled 4f shell has several states in r²SCAN, and a calculation can end in one that is up to 0.1 eV per atom above the lowest.", "r²SCAN can give a metal moments that are too large, or that the real one lacks, and can choose the wrong order."], "caution": "Some of these results are doubtful; see the notes after them.", "structure": {"cell": {"a": 4.15, "b": 17.548, "c": 4.099}, "sites": [["Ce", "4c", 0, 0.0989, 0.25], ["Mn", "4c", 0, 0.7503, 0.25], ["Si", "4c", 0, 0.329, 0.25], ["Si", "4c", 0, 0.4668, 0.25]], "relaxed_in": "r²SCAN", "starting_structure": "a measured one from the Crystallography Open Database", "slab": {"atoms": 16, "thickness_A": 17.5, "surface_cell": {"a": 4.1, "b": 4.15, "gamma": 90.0}}}, "values": {"surface_energy_J_per_m2": 1.45, "work_function_eV": 4.61, "tensile_surface_stress_averaged_over_directions_N_per_m": 1.7, "outer_atoms_move_out_from_slab_middle_A": {"Si": -0.05}, "moment_within_spheres_of_topmost_atoms_μB": {"Ce": 0.7, "Mn": 3.48}, "their_moment_within_spheres_in_the_crystal_μB": {"Ce": 0.83, "Mn": 3.41}}, "ground_state": {"method": "r²SCAN", "program": "dft", "energy_above_hull_meV_per_atom": 0, "magnetic_order": "antiferromagnetic"}, "notes_on_the_results": {"notes": ["Those differ slightly, which adds to the error of any difference between the runs, and can by itself fail a check."]}, "run_times": {"this_property": ["The learned potential PET-OMat, first guess at the structure, which DFT may not use (8 atoms): 7 s on 4 vCPUs (AMD EPYC).", "The learned potential PET-OMat, screening and relaxations of candidate slabs, 3 runs (at most 96 atoms): from 24 s (1 face) to 2.7 min (14 faces) on 16 vCPUs (AMD EPYC), summing to 3.6 min.", "r²SCAN relaxation in a fixed cell, with its SCF unconverged, 2 runs (27 k-points, spin-polarised, cell with vacuum): 14 min (32 atoms) and 15 min (40 atoms) on 16 vCPUs (AMD EPYC).", "r²SCAN relaxation in a fixed cell, 2 runs (27 k-points, spin-polarised, cell with vacuum): 53 min (32 atoms, 6 steps) and 2.4 h (40 atoms, 7 steps) on 32 vCPUs (AMD EPYC).", "r²SCAN single point, with its SCF unconverged, 2 runs (56 k-points, spin-polarised, cell with vacuum): 39 min (32 atoms) and 68 min (40 atoms) on 16 vCPUs (AMD EPYC).", "r²SCAN single point, 2 runs (56 k-points, spin-polarised, cell with vacuum): 64 min (40 atoms) and 76 min (32 atoms) on 32 vCPUs (AMD EPYC).", "r²SCAN single point, 4 runs (spin-polarised): from 46 s (16 atoms, 196 k-points, cell with vacuum) to 89 s (8 atoms, 1,568 k-points) on 16 vCPUs, summing to 4.2 min.", "r²SCAN relaxation in a fixed cell (16 atoms, 81 k-points, spin-polarised, cell with vacuum, 4 steps): 25 s on 16 vCPUs (AMD EPYC).", "Together these used 220 vCPU-hours.", "These runs were for 3 cuts of its faces together."]}}